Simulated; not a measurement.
{"formula": "Cs2Li2GeCl6", "space_group": "C2/m", "property": "relaxed structure and formation energy", "method": {"name": "r²SCAN+rVV10", "program": "dft"}, "notes": ["The hull is built from a list of measured and predicted phases of these elements, in the same method. Most of those were relaxed by a learned potential and then loosely by DFT, which in a few left the potential's cell as it was.", "A label such as Cl1 counts that element's sites, in the structure's order.", "The formation energy is relative to bcc Cs, bcc Li, diamond Ge and Cl₂ molecules.", "Our list of phases has no other structure of this formula, so none was compared.", "The gap of a halide in r²SCAN+rVV10 is typically 25 to 35% too narrow, by our tests."], "values": {"formation_energy_eV_per_atom": -1.841, "energy_above_hull_meV_per_atom": 84, "cohesive_energy_eV_per_atom": 3.36, "band_gap_eV": 3.72, "gap_is_direct": false, "least_direct_gap_eV": 4.03, "density_g_per_cm3": 2.98, "volume_Å3_per_atom": 28.6, "magnetic_order": "none", "dimensions_of_bonding": 3, "is_polar": false, "nearest_neighbours_Å": {"Li–Cl": 2.23, "Ge–Cl": 2.65, "Cs–Cl": 3.48}, "neighbours": {"Cs": "10 Cl at 3.48 to 3.90 Å and 1 Li at 3.81 Å", "Li": "3 Cl at 2.23 Å [LiCl₃ trigonal plane]", "Ge": "6 Cl (4 at 2.65 and 2 at 2.67 Å) [GeCl₆ octahedron, angles 85 to 95°]", "Cl1": "1 Li at 2.23 Å, 1 Ge at 2.67 Å and 4 Cs (1 at 3.60, 2 at 3.79 and 1 at 3.90 Å)", "Cl2": "1 Li at 2.23 Å, 1 Ge at 2.65 Å and 3 Cs (1 at 3.48, 1 at 3.64 and 1 at 3.79 Å)"}, "shortest_distances_of_other_pairs_Å": {"Li–Li": 3.31}, "lowest_mixture_of_other_formulas": [{"formula": "CsGeCl3", "space_group": "R3m", "share_of_atoms": 0.455, "formation_energy_eV_per_atom": -1.599, "structure_is_from": "the Materials Project"}, {"formula": "Cs3Li2Cl5", "space_group": "Imm2", "share_of_atoms": 0.303, "formation_energy_eV_per_atom": -2.257, "structure_is_from": "the Materials Project"}, {"formula": "LiCl", "space_group": "Fm-3m", "share_of_atoms": 0.242, "formation_energy_eV_per_atom": -2.126, "structure_is_from": "the Materials Project"}], "energy_above_that_mixture_meV_per_atom": 84}, "structure": {"cell": {"a": 12.87, "b": 7.349, "c": 7.496, "beta": 117.45}, "sites": [["Cs", "4i", 0.2232, 0, 0.6869], ["Li", "4i", 0.4233, 0, 0.2521], ["Ge", "2a", 0, 0, 0], ["Cl", "4i", 0.2339, 0, 0.1754], ["Cl", "8j", 0.0239, 0.2466, 0.2745]], "relaxed_in": "r²SCAN+rVV10", "before_relaxation": {"source": "a calculated one from the Alexandria database", "space_group": "C2/m", "cell": {"a": 12.942, "b": 7.506, "c": 7.977, "beta": 116.63}, "sites": [["Cs", "4i", 0.2115, 0, 0.6769], ["Li", "4i", 0.4259, 0, 0.2268], ["Ge", "2a", 0, 0, 0], ["Cl", "4i", 0.233, 0, 0.1417], ["Cl", "8j", 0.0293, 0.2447, 0.2671]]}}, "notes_on_the_results": {"notes": ["DFT reaches this structure both by itself and after a learned potential has taken the relaxation's first steps. No distortion of lower symmetry was looked for, except any that an order of spins or orbitals brings, so the crystal may be unstable against one.", "Through its 3 Cl, Li shares corners with 3 Ge. Through its 6 Cl, Ge shares corners with 6 Li. That count leaves out Cs.", "No moments survive from a start with parallel spins.", "The band gap is indirect, from a point near k = (0.14, 0.43, −0.52) to the zone-boundary point k = (1, 0, −0.5). The least direct gap lies at the zone-boundary point k = (0.5, 0.5, 0). Here k is in the reciprocal axes of the conventional cell."], "on_the_method": {"known_error": "On compounds with a large volume per atom in our tests, it missed measured formation enthalpies by 0.06 eV per atom and volumes by 1.7% on average. Its competing phases and elements may have used any of our builds. Put on one zero, their energies agreed within 0.13 meV per atom in nine of ten, but about one magnetic run in fifty ended in another state."}}, "run_times": {"relaxation_and_ground_state": ["The learned potential PET-MAD, first guess at the structure, which DFT may not use (11 atoms): 9 s on 4 vCPUs (AMD EPYC).", "r²SCAN+rVV10 single point, 2 runs (11 atoms, 3×3×3 k-mesh, spin-polarised): 16 to 19 s each on 4 vCPUs (Intel Xeon).", "r²SCAN+rVV10 single point (11 atoms, 120 k-points): 8 s on 16 vCPUs (Intel Xeon).", "r²SCAN+rVV10 relaxation, 3 runs (11 atoms): from 5 s (3×3×3 k-mesh, 2 steps) to 11 s (24 k-points, 6 steps) on 16 vCPUs (Intel Xeon), summing to 24 s.", "r²SCAN+rVV10 single point with band energies, 2 runs (11 atoms, 3×3×3 k-mesh): 7 s (bands at 77 k-points) and 11 s (bands at 48 k-points) on 16 vCPUs (Intel Xeon).", "Together these used 16 vCPU-minutes."]}}